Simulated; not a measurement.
{"formula": "Rb5InBr6", "space_group": "C2/m", "property": "spin–orbit splittings at the band edges", "method": {"name": "r²SCAN with spin–orbit coupling", "program": "dft", "known_error": "In our tests on 11 semiconductors with no atom heavier than tellurium, r²SCAN's split-off energies were typically 5% under the measured ones (in Carrier and Wei, arXiv:cond-mat/0403409), while its gaps are usually too narrow, and its spin splittings have had only one test against measurement (Sakano et al., arXiv:1205.3005)."}, "notes": ["The bands, and so the gap, were made self-consistent with spin–orbit coupling, with no atom moved.", "The crystal has an inversion, which with time reversal keeps every level twofold, so no band's spins are split.", "Coordinates of k are in the reciprocal axes of the conventional cell.", "The remaining notes are on the crystal's structure and ground state.", "The gap of a halide in r²SCAN+rVV10 is typically 25 to 35% too narrow, by our tests."], "structure": {"cell": {"a": 8.326, "b": 14.422, "c": 8.326, "beta": 109.47}, "sites": [["Rb", "2a", 0, 0, 0], ["Rb", "4g", 0, 0.333, 0], ["Rb", "4h", 0, 0.1666, 0.5], ["In", "2d", 0, 0.5, 0.5], ["Br", "4i", 0.2546, 0, 0.7465], ["Br", "8j", 0.2462, 0.3361, 0.7469]], "relaxed_in": "r²SCAN+rVV10", "starting_structure": "a calculated one from the Alexandria database"}, "values": {"r²SCAN_gap_without_the_coupling_eV": 3.94, "r²SCAN_gap_with_the_coupling_eV": 3.9, "valence_top_at": "zone-boundary point k = (0, 0, 0.5)", "conduction_bottom_at": "zone-boundary point k = (0, 0, 0.5)", "valence_spin_splitting_meV": 0, "valence_spin_splitting_coefficient_α_eV_Å": 0, "conduction_spin_splitting_meV": 0, "conduction_spin_splitting_coefficient_α_eV_Å": 0}, "ground_state": {"method": "r²SCAN+rVV10", "program": "dft", "energy_above_hull_meV_per_atom": 21, "magnetic_order": "none"}, "notes_on_the_results": {"notes": ["Without the coupling, neither edge is a threefold level that lies clear of the other bands, so no split-off energy is given."]}, "run_times": {"this_property": ["r²SCAN single point (12 atoms, 3×3×3 k-mesh): 10 s on 4 vCPUs (Intel Xeon).", "r²SCAN single point (12 atoms, 100 k-points): 10 s on 16 vCPUs (Intel Xeon).", "r²SCAN single point with band energies, 2 runs (12 atoms, 3×3×3 k-mesh): 5 s (bands at 34 k-points) and 11 s (bands at 75 k-points) on 16 vCPUs.", "r²SCAN single point with band energies (12 atoms, 3×3×3 k-mesh, bands at 17 k-points): 15 s on 4 vCPUs (Intel Xeon).", "r²SCAN+SOC single point with band energies (12 atoms, 3×3×3 k-mesh, with a search for the band edges over many further k-points): 7 s on 16 vCPUs (AMD EPYC).", "Together these used 10 vCPU-minutes."]}}